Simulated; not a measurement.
{"material": "amorphous Hf₇₂Sr₂₈ oxide", "nominal_atomic_percent": {"Hf": 26.47, "O": 63.24, "Sr": 10.29}, "how_its_cells_were_made": "The learned potential PET-MAD-S 1.6 cooled 6 melts of about 98 atoms (starting temperature 4300 to 4500 K) at 95 to 99 K/ps, with its pressure corrected to DFT's, to 45% of their starting temperature, and then to 300 K in a few ps. VASP, in r²SCAN+rVV10 without spin, then relaxed each glass's atoms and volume at 0 K. Springs kept the hot anions from pairing. So fast a quench leaves more disorder than a real glass has, and the composition may really crystallise or unmix.", "cell": "Number 3 of 6. One cell's values scatter about the glass's.", "atoms_in_the_cell": {"Hf": 26, "O": 62, "Sr": 10}, "structure": {"method": "A learned potential's quench, last relaxed in r²SCAN+rVV10 by our DFT code.", "cubic_cell_side_angstrom": 11.127, "positions_angstrom": {"Hf": [[5.18, 6.28, 10.12], [1.15, 2.34, 10.92], [4.93, 2.66, 6.11], [9.65, 6.55, 5.86], [9.0, 3.15, 5.95], [5.37, 10.44, 5.85], [1.25, 1.87, 5.29], [9.39, 2.69, 2.63], [10.26, 8.71, 0.25], [7.32, 0.89, 0.09], [10.43, 0.97, 8.64], [10.96, 8.34, 7.9], [4.87, 10.2, 10.81], [7.1, 1.43, 8.26], [1.94, 10.29, 11.08], [2.76, 0.81, 8.07], [3.92, 4.91, 4.34], [8.01, 10.3, 2.66], [2.27, 7.48, 9.44], [0.87, 5.01, 4.53], [2.84, 4.86, 0.93], [4.51, 2.43, 10.26], [7.18, 8.16, 0.62], [10.81, 5.28, 1.72], [0.24, 0.34, 2.51], [6.54, 8.04, 4.52]], "O": [[0.37, 5.84, 6.29], [3.12, 6.69, 0.07], [7.96, 1.18, 2.08], [4.7, 9.14, 4.37], [9.22, 7.28, 7.73], [5.36, 3.51, 4.29], [9.96, 10.06, 8.2], [7.84, 6.61, 4.99], [2.9, 2.11, 6.51], [0.62, 8.9, 10.07], [4.46, 4.46, 10.57], [11.06, 3.79, 3.05], [10.59, 1.73, 1.22], [1.75, 0.8, 1.15], [5.27, 6.49, 4.26], [0.49, 6.52, 9.11], [0.99, 0.47, 9.75], [1.78, 8.4, 7.66], [6.77, 5.91, 9.11], [0.82, 4.35, 0.27], [10.38, 1.44, 4.09], [2.45, 6.37, 4.63], [8.3, 3.44, 4.15], [11.1, 3.36, 5.82], [3.23, 9.18, 9.96], [10.4, 6.12, 3.9], [1.56, 5.8, 2.34], [6.08, 6.55, 0.92], [10.41, 7.23, 1.46], [6.91, 2.92, 6.77], [6.1, 8.33, 6.48], [10.95, 2.81, 9.31], [9.9, 10.12, 3.27], [8.99, 4.32, 1.46], [3.58, 9.93, 1.26], [4.18, 5.04, 2.33], [5.3, 1.18, 0.6], [6.94, 10.98, 7.04], [8.7, 1.04, 9.69], [10.54, 8.45, 5.83], [9.1, 1.54, 7.16], [6.65, 2.5, 10.07], [2.55, 2.63, 9.29], [4.94, 0.99, 4.96], [4.93, 1.85, 8.17], [7.51, 8.24, 2.64], [8.7, 7.7, 10.51], [1.7, 0.46, 3.89], [3.0, 2.85, 0.7], [3.81, 10.51, 7.1], [8.83, 10.01, 0.69], [6.43, 10.09, 1.15], [8.91, 4.83, 6.88], [2.32, 3.5, 4.38], [6.46, 10.96, 9.67], [3.85, 6.61, 8.57], [4.24, 4.58, 6.37], [0.61, 9.66, 1.46], [5.78, 8.39, 10.27], [3.56, 0.46, 10.02], [0.81, 0.82, 7.05], [7.25, 10.08, 4.51]], "Sr": [[3.86, 1.07, 2.61], [3.58, 7.75, 6.33], [0.4, 8.2, 3.53], [3.9, 7.69, 2.37], [9.18, 5.42, 9.38], [1.42, 4.35, 7.96], [7.46, 8.92, 8.43], [6.81, 4.98, 2.78], [6.46, 5.57, 6.82], [9.37, 10.64, 5.73]]}}, "density": {"method": "The volume that VASP's r²SCAN+rVV10 gave after the learned potential's quench.", "known_error": "It was 4% from the measured density (root mean square) in 45 oxide glasses and dense films.", "g_per_cm3": 7.84}, "thermal_conductivity": {"method": "Calculated by the harmonic theory of Allen and Feldman, in r²SCAN+rVV10 without spin, by our plane-wave PAW DFT code. That relaxed the cell's atoms again at its volume, to 0.003 eV/Å, and found its force constants by perturbation theory, at 500 eV and Γ. They were interpolated to 4×4×4 wavevectors, with the long-ranged forces of the Born charges. A mode's diffusivity sums its couplings to the others by the heat flux, and we gave that sum's delta function a Gaussian's standard deviation of 1 meV, which is four spacings of the lower half of the modes. The modes have Bose–Einstein statistics, and the structure is frozen at every temperature. Anharmonicity, the long free paths of sound waves, any electrons' heat and a film's interfaces are left out.", "known_error": "It usually reads low, and it failed its check on films. For about 55 bulk oxide glasses at room temperature, it gave a median 0.8 of the measured value, and 0.65 to 1.1 for eight in ten. About a quarter of those were measured as diffusivities, which we multiplied by our own heat capacities. For 19 oxide and nitride films the median was 0.8 too, but that range was 0.5 to 1.6, and it predicted the changes between one laboratory's films no better than assuming none. In–Zn and In–Ga–Zn oxides read 0.45 to 0.75, and no oxide of Hf or Zr could be checked. Other temperatures are nearly unchecked, and the cold values can be much lower still, as Si₃N₄'s was at 100 K.", "at_300_k_w_per_m_k": 0.696, "along_x_y_and_z_at_300_k_w_per_m_k": [0.763, 0.666, 0.659], "by_temperature_w_per_m_k": {"100 K": 0.366, "150 K": 0.489, "200 K": 0.582, "250 K": 0.649, "300 K": 0.696, "400 K": 0.754, "500 K": 0.786, "600 K": 0.805}}, "dielectric_response": {"method": "Perturbation theory in r²SCAN+rVV10 by our DFT code, on a shifted 2×2×2 mesh, with the ions' part from the harmonic modes at Γ. One soft mode can dominate that part in a cell.", "known_error": "These weren't themselves checked against measurements. In 356 oxide cells both constants were a median 2% above those of a method in VASP, whose static constant erred by about 25% against measured oxides. That one was 1.6 to 1.8 times too high for five of nine films with much La or Zr, and only 0.4 to 0.6 of the four highest measured constants, those of Nb₂O₅, SrTa₂O₆, LaLuO₃ and a bismuth borate.", "electronic_dielectric_constant": 3.86, "static_dielectric_constant": 16.8, "mean_born_charges_e": {"Hf": 4.67, "O": -2.38, "Sr": 2.61}}, "run_times": ["r²SCAN+rVV10 relaxation, perturbation theory with a field and Allen–Feldman sums in our DFT code (98 atoms): 926 s on 16 vCPUs (AMD EPYC)."]}